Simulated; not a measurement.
{"formula": "NiTa2O6", "space_group": "P4_2/mnm", "property": "the gap and the moments in a hybrid functional", "method": {"name": "a hybrid functional, starting from the crystal as relaxed in r²SCAN+U (U = 2.4 eV on Ni)", "program": "dft", "settings": {"hybrid": "r2SCAN0"}, "run_in": "r²SCAN0", "as_run": ["The DFT code calculated the crystal as relaxed in r²SCAN+U, with no atom moved and in its magnetic order, in r²SCAN0, which has 25% exact exchange at every range, with the rest of exchange and correlation from r²SCAN."], "in_general": "Bands and any moments are made self-consistent in the hybrid from the ground state's magnetic order, with atoms held and without spin–orbit coupling. The less a crystal screens, the more exact exchange it needs. In our tests against 125 nonmagnetic solids' measured gaps, HSE06 was mostly nearer where PBE0 gave under 5 eV, which averaged 0.5 too wide. PBE0 was nearer above. Beyond 6.5 eV both fell short. The DFT code gives the levels and the moments, and our own scripts find the band edges among them."}, "notes": ["The DFT code calculated the crystal as relaxed in r²SCAN+U, with no atom moved and in its magnetic order, in r²SCAN0, which has 25% exact exchange at every range, with the rest of exchange and correlation from r²SCAN."], "values": {"band_gap_by_r²SCAN0_in_eV": 5.53}, "structure": {"cell": {"a": 4.73, "c": 9.114}, "sites": [["Ni", "2a", 0, 0, 0], ["Ta", "4e", 0, 0, 0.3314], ["O", "4f", 0.31, 0.31, 0], ["O", "8j", 0.2971, 0.2971, 0.3255]], "relaxed_in": "r²SCAN+U (U = 2.4 eV on Ni)", "starting_structure": "a measured one from the Crystallography Open Database"}, "notes_on_the_results": {"notes": ["Band gap (r²SCAN0): 5.53 eV, indirect. The least direct gap is 5.58 eV. That is in the zone of the magnetic cell, which is twice as large as the crystal's primitive cell and folds its bands. r²SCAN+U's own gap is 3.37 eV, and its least direct gap is 3.47 eV.", "Moments in r²SCAN0: Ni 1.76 (1.71 before) μB, with a net moment of 0.00 μB per formula unit."]}, "run_times": {"this_calculation": ["r²SCAN0 single point with band energies (36 atoms, 12 k-points, bands at 6 k-points, spin-polarised): 5.6 min on 16 vCPUs (AMD EPYC)."]}}